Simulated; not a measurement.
{"series": "Wurtzites with 4 Ca on cation sites, in a cell of 48 formula units, stress-free", "what_changes": "the host", "about": "These values are gathered from the members' own records, and the series may have further members that aren't given here. A pair of members is compared in the methods that have both. The methods disagree on it if two put it in opposite orders, each by more than any stated margin, and it's otherwise too close to tell if one is within that margin. Signs are counted likewise. A percentage is null where the mean size is within the margin. Agreement between methods doesn't show that they're right.", "quantities": [{"quantity": "the rock salt phase's energy over the wurtzite phase's, in meV per formula unit", "methods_and_checks": ["DFT, from structures that the learned potential PET-MAD proposed. Each semilocal functional has its own relaxations, and any other method is a single point on those of r²SCAN+rVV10. Rock salt's cations are always quasi-random. The nearest checks against measurements follow, for r²SCAN+rVV10. The dopant's share past which rock salt is lower than wurtzite, against where it first appears in films: 33% off on 4 values (mark 25%). This missed our marks. It's 49% against 35 to 40% in AlScN, 37% against 58% in ZnMgO, and 19% against 30% in AlCrN."], "members": [{"member": "ZnO", "r²SCAN+rVV10": 110.5, "r²SCAN": 164.1, "PBEsol": 178.1, "LDA": 164.5, "HSE06": 222.4}, {"member": "Zn0.67Mg0.33O", "r²SCAN+rVV10": -18.8, "r²SCAN": 29.6, "PBEsol": 33.7, "LDA": 7.0, "HSE06": 80.9}, {"member": "ZnS", "note": "No value, as the rock salt phase distorted past our own limit of 0.40 Å rms."}], "agreement": {"margin": 2.0, "all methods": {"on_each_member's_sign": {"agree": 1, "disagree": 1}, "on_each_pair's_order": {"agree": 1, "disagree": 0}}, "r²SCAN against r²SCAN+rVV10": {"on_each_member's_sign": {"agree": 1, "disagree": 1}, "on_each_pair's_order": {"agree": 1, "disagree": 0}, "mean_difference": 51.0, "mean_absolute_difference_as_percent_of_the_mean_size": 78.9, "mean_absolute_difference_in_changes_between_members_as_percent_of_their_mean_size": 4.0}, "PBEsol against r²SCAN+rVV10": {"on_each_member's_sign": {"agree": 1, "disagree": 1}, "on_each_pair's_order": {"agree": 1, "disagree": 0}, "mean_difference": 60.0, "mean_absolute_difference_as_percent_of_the_mean_size": 92.9, "mean_absolute_difference_in_changes_between_members_as_percent_of_their_mean_size": 11.7}, "LDA against r²SCAN+rVV10": {"on_each_member's_sign": {"agree": 1, "disagree": 1}, "on_each_pair's_order": {"agree": 1, "disagree": 0}, "mean_difference": 39.9, "mean_absolute_difference_as_percent_of_the_mean_size": 61.7, "mean_absolute_difference_in_changes_between_members_as_percent_of_their_mean_size": 21.8}, "HSE06 against r²SCAN+rVV10": {"on_each_member's_sign": {"agree": 1, "disagree": 1}, "on_each_pair's_order": {"agree": 1, "disagree": 0}, "mean_difference": 106.0, "mean_absolute_difference_as_percent_of_the_mean_size": 163.7, "mean_absolute_difference_in_changes_between_members_as_percent_of_their_mean_size": 9.4}}}, {"quantity": "the wurtzite phase's gap, in eV", "methods_and_checks": ["DFT, from structures that the learned potential PET-MAD proposed. Each semilocal functional has its own relaxations, and any other method is a single point on those of r²SCAN+rVV10. The gap counts a defect's level. The nearest checks against measurements follow. The HSE06 gap, against AlScN, AlBN, AlYN and ZnMgO films: 12% off on 13 values (mark 10%); the changes are 39% off; 7 of 8 go the right way. This missed our marks."], "members": [{"member": "ZnO", "r²SCAN+rVV10": 1.45, "r²SCAN": 1.5, "PBEsol": 0.98, "LDA": 1.06, "HSE06": 2.79}, {"member": "Zn0.67Mg0.33O", "r²SCAN+rVV10": 2.2, "r²SCAN": 2.24, "PBEsol": 1.67, "LDA": 1.77, "HSE06": 3.47}, {"member": "ZnS", "r²SCAN+rVV10": 2.77, "r²SCAN": 2.78, "PBEsol": 2.18, "LDA": 2.2, "HSE06": 3.48}], "agreement": {"margin": 0.03, "all methods": {"on_each_member's_sign": {"agree": 3, "disagree": 0}, "on_each_pair's_order": {"agree": 2, "disagree": 0, "too_close_to_tell": 1}}, "r²SCAN against r²SCAN+rVV10": {"on_each_member's_sign": {"agree": 3, "disagree": 0}, "on_each_pair's_order": {"agree": 3, "disagree": 0}, "mean_difference": 0.0333, "mean_absolute_difference_as_percent_of_the_mean_size": 1.6, "mean_absolute_difference_in_changes_between_members_as_percent_of_their_mean_size": 3.0}, "PBEsol against r²SCAN+rVV10": {"on_each_member's_sign": {"agree": 3, "disagree": 0}, "on_each_pair's_order": {"agree": 3, "disagree": 0}, "mean_difference": -0.53, "mean_absolute_difference_as_percent_of_the_mean_size": 24.8, "mean_absolute_difference_in_changes_between_members_as_percent_of_their_mean_size": 9.1}, "LDA against r²SCAN+rVV10": {"on_each_member's_sign": {"agree": 3, "disagree": 0}, "on_each_pair's_order": {"agree": 3, "disagree": 0}, "mean_difference": -0.463, "mean_absolute_difference_as_percent_of_the_mean_size": 21.7, "mean_absolute_difference_in_changes_between_members_as_percent_of_their_mean_size": 13.6}, "HSE06 against r²SCAN+rVV10": {"on_each_member's_sign": {"agree": 3, "disagree": 0}, "on_each_pair's_order": {"agree": 2, "disagree": 0, "too_close_to_tell": 1}, "mean_difference": 1.11, "mean_absolute_difference_as_percent_of_the_mean_size": 51.7, "mean_absolute_difference_in_changes_between_members_as_percent_of_their_mean_size": 47.7}}}, {"quantity": "the barrier to uniform reversal by the layered hexagonal structure, in meV per formula unit", "methods_and_checks": ["DFT, from structures that the learned potential PET-MAD proposed. Each semilocal functional has its own relaxations, and any other method is a single point on those of r²SCAN+rVV10. A barrier is its top over the starting state, so it leaves out the larger climb from any lower structure on the way. Barriers have no measured values. The nearest checks against measurements follow, for r²SCAN+rVV10. The steepest slope of a uniform reversal's energy against its polarisation, in stress-free cells, against alloy films' coercive fields: 4.0 times as large on 9 values (mark 50%). This missed our marks. In clamped AlScN it's 6 times. Films switch by nuclei and moving walls. That slope's relative changes, against those of coercive fields: the changes are 39% off; 12 of 14 go the right way. This met our marks."], "members": [{"member": "ZnO", "r²SCAN+rVV10": 92.1, "r²SCAN": 103.1, "PBEsol": 104.4, "LDA": 104.5, "HSE06": 115.6}, {"member": "Zn0.67Mg0.33O", "r²SCAN+rVV10": 40.5, "r²SCAN": 48.7, "PBEsol": 46.7, "LDA": 42.3, "HSE06": 58.4}, {"member": "ZnS", "r²SCAN+rVV10": 288.6, "r²SCAN": 288.4, "PBEsol": 280.6, "LDA": 294.6, "HSE06": 281.0}], "agreement": {"margin": 2.0, "all methods": {"on_each_member's_sign": {"agree": 3, "disagree": 0}, "on_each_pair's_order": {"agree": 3, "disagree": 0}}, "r²SCAN against r²SCAN+rVV10": {"on_each_member's_sign": {"agree": 3, "disagree": 0}, "on_each_pair's_order": {"agree": 3, "disagree": 0}, "mean_difference": 6.33, "mean_absolute_difference_as_percent_of_the_mean_size": 4.6, "mean_absolute_difference_in_changes_between_members_as_percent_of_their_mean_size": 4.5}, "PBEsol against r²SCAN+rVV10": {"on_each_member's_sign": {"agree": 3, "disagree": 0}, "on_each_pair's_order": {"agree": 3, "disagree": 0}, "mean_difference": 3.5, "mean_absolute_difference_as_percent_of_the_mean_size": 6.3, "mean_absolute_difference_in_changes_between_members_as_percent_of_their_mean_size": 8.2}, "LDA against r²SCAN+rVV10": {"on_each_member's_sign": {"agree": 3, "disagree": 0}, "on_each_pair's_order": {"agree": 3, "disagree": 0}, "mean_difference": 6.73, "mean_absolute_difference_as_percent_of_the_mean_size": 4.8, "mean_absolute_difference_in_changes_between_members_as_percent_of_their_mean_size": 4.3}, "HSE06 against r²SCAN+rVV10": {"on_each_member's_sign": {"agree": 3, "disagree": 0}, "on_each_pair's_order": {"agree": 3, "disagree": 0}, "mean_difference": 11.3, "mean_absolute_difference_as_percent_of_the_mean_size": 11.6, "mean_absolute_difference_in_changes_between_members_as_percent_of_their_mean_size": 12.5}}}, {"quantity": "the barrier on the lowest free path found, in meV per formula unit", "methods_and_checks": ["DFT, from structures that the learned potential PET-MAD proposed. Each semilocal functional has its own relaxations, and any other method is a single point on those of r²SCAN+rVV10. A barrier is its top over the starting state, so it leaves out the larger climb from any lower structure on the way. On a free path the rows of atoms needn't reverse in step, so its barrier depends on the cell's size. The main method is r²SCAN+rVV10. The other methods have only the saddle that is highest in the main one. Barriers have no measured values. The nearest checks against measurements follow, for r²SCAN+rVV10. The steepest slope of a uniform reversal's energy against its polarisation, in stress-free cells, against alloy films' coercive fields: 4.0 times as large on 9 values (mark 50%). This missed our marks. In clamped AlScN it's 6 times. Films switch by nuclei and moving walls. That slope's relative changes, against those of coercive fields: the changes are 39% off; 12 of 14 go the right way. This met our marks."], "members": [{"member": "ZnO", "r²SCAN+rVV10": 56.8, "r²SCAN": 52.4, "PBEsol": 50.9, "LDA": 57.7, "HSE06": 47.5}, {"member": "Zn0.67Mg0.33O", "note": "Its rows are in step at its top.", "r²SCAN+rVV10": 38.2, "r²SCAN": 46.6, "PBEsol": 44.8, "LDA": 40.0, "HSE06": 56.6}, {"member": "ZnS", "note": "Its own record lists a doubt. In PBEsol no saddle was found near the free path's top, so it has no value there.", "r²SCAN+rVV10": 73.5, "r²SCAN": 68.6, "LDA": 75.4, "HSE06": 64.6}], "agreement": {"margin": 2.0, "all methods": {"on_each_member's_sign": {"agree": 3, "disagree": 0}, "on_each_pair's_order": {"agree": 2, "disagree": 1}}, "r²SCAN against r²SCAN+rVV10": {"on_each_member's_sign": {"agree": 3, "disagree": 0}, "on_each_pair's_order": {"agree": 3, "disagree": 0}, "mean_difference": -0.3, "mean_absolute_difference_as_percent_of_the_mean_size": 10.5, "mean_absolute_difference_in_changes_between_members_as_percent_of_their_mean_size": 37.7}, "LDA against r²SCAN+rVV10": {"on_each_member's_sign": {"agree": 3, "disagree": 0}, "on_each_pair's_order": {"agree": 3, "disagree": 0}, "mean_difference": 1.53, "mean_absolute_difference_as_percent_of_the_mean_size": 2.7, "mean_absolute_difference_in_changes_between_members_as_percent_of_their_mean_size": 2.8}, "HSE06 against r²SCAN+rVV10": {"on_each_member's_sign": {"agree": 3, "disagree": 0}, "on_each_pair's_order": {"agree": 2, "disagree": 1}, "mean_difference": 0.0667, "mean_absolute_difference_as_percent_of_the_mean_size": 21.7, "mean_absolute_difference_in_changes_between_members_as_percent_of_their_mean_size": 78.5}, "PBEsol against r²SCAN+rVV10": {"on_each_member's_sign": {"agree": 2, "disagree": 0}, "on_each_pair's_order": {"agree": 1, "disagree": 0}, "mean_difference": 0.35, "mean_absolute_difference_as_percent_of_the_mean_size": 13.2, "mean_absolute_difference_in_changes_between_members_as_percent_of_their_mean_size": 67.2}}}, {"quantity": "the polarisation that reverses by the layered hexagonal structure, in μC/cm²", "methods_and_checks": ["DFT, from structures that the learned potential PET-MAD proposed. Each semilocal functional has its own relaxations, and any other method is a single point on those of r²SCAN+rVV10. The nearest checks against measurements follow, for r²SCAN+rVV10. The polarisation, against the remanent one of AlScN, AlBN, AlYN, AlGdN, GaScN and ZnMgO films: 7% off on 15 values (mark 10%); the changes are 37% off; 6 of 6 go the right way. This met our marks."], "members": [{"member": "ZnO", "r²SCAN+rVV10": 80.7, "r²SCAN": 80.3, "PBEsol": 81.4, "LDA": 83.7}, {"member": "Zn0.67Mg0.33O", "r²SCAN+rVV10": 77.3, "r²SCAN": 77.4, "PBEsol": 77.9, "LDA": 79.7}, {"member": "ZnS", "r²SCAN+rVV10": 60.6, "r²SCAN": 60.2, "PBEsol": 61.1, "LDA": 62.5}], "agreement": {"margin": 0.3, "all methods": {"on_each_member's_sign": {"agree": 3, "disagree": 0}, "on_each_pair's_order": {"agree": 3, "disagree": 0}}, "r²SCAN against r²SCAN+rVV10": {"on_each_member's_sign": {"agree": 3, "disagree": 0}, "on_each_pair's_order": {"agree": 3, "disagree": 0}, "mean_difference": -0.233, "mean_absolute_difference_as_percent_of_the_mean_size": 0.4, "mean_absolute_difference_in_changes_between_members_as_percent_of_their_mean_size": 2.5}, "PBEsol against r²SCAN+rVV10": {"on_each_member's_sign": {"agree": 3, "disagree": 0}, "on_each_pair's_order": {"agree": 3, "disagree": 0}, "mean_difference": 0.6, "mean_absolute_difference_as_percent_of_the_mean_size": 0.8, "mean_absolute_difference_in_changes_between_members_as_percent_of_their_mean_size": 1.0}, "LDA against r²SCAN+rVV10": {"on_each_member's_sign": {"agree": 3, "disagree": 0}, "on_each_pair's_order": {"agree": 3, "disagree": 0}, "mean_difference": 2.43, "mean_absolute_difference_as_percent_of_the_mean_size": 3.3, "mean_absolute_difference_in_changes_between_members_as_percent_of_their_mean_size": 5.5}}}]}